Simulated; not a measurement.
{"formula": "NaTbF4", "space_group": "I4_1/amd", "property": "electric field gradients and quadrupole couplings", "method": {"name": "r²SCAN", "program": "our DFT code", "known_error": "In our tests on 74 crystals, 83 quadrupole couplings of various elements lay typically 10% from the measured ones, and within 25% four times in five, though small ones can be far off."}, "notes": ["The gradients are for atoms at rest. Vzz is the tensor's principal value of largest size. A coupling is the size of eQVzz/h, for the isotope's tabulated quadrupole moment Q (Stone, IAEA, INDC(NDS)-0833, 2021).", "Any hyperfine field from the 4f moments of Tb is left out.", "The remaining notes are on the crystal's structure and ground state.", "Tb is calculated as trivalent, with its 4f electrons held in the core, so their moment and levels are left out. Its PAW file is pslibrary's, regenerated with an added f projector that was set by agreement with VASP.", "Tb's filled 4f level can really lie above the anions' bands, and narrow the gap greatly.", "The gap in r²SCAN is usually too narrow, unless a real 4f level lies inside it."], "values": {"sites": {"Na": {"Vzz_1e21_V_per_m2": 0.103, "asymmetry": 0.0, "Vzz_axis": "along c", "isotope": "23Na", "quadrupole_coupling_size_MHz": 0.258, "highest_NQR_line_MHz": 0.129}, "Tb": {"Vzz_1e21_V_per_m2": null}, "F": {"Vzz_1e21_V_per_m2": 2.2, "asymmetry": 0.55}}}, "structure": {"origin_choice": 2, "cell": {"a": 5.419, "c": 10.739}, "sites": [["Na", "4a", 0, 0.75, 0.125], ["Tb", "4b", 0, 0.25, 0.375], ["F", "16f", 0.2667, 0, 0]], "relaxed_in": "r²SCAN", "starting_structure": "a calculated one from the Open Quantum Materials Database"}, "ground_state": {"method": "r²SCAN", "program": "our DFT code", "energy_above_hull_meV_per_atom": 27, "magnetic_order_without_4f_moments": "none"}, "notes_on_the_results": {"notes": ["In 10²¹ V/m², Vzz comes out as −2.06 (asymmetry 0.00) at Tb. That isn't given as a value, since the 4f electrons are frozen as a round shell, which leaves out their own gradient.", "The remaining notes are on the crystal's structure and ground state.", "The crystal lies 27 meV per atom above another structure of this formula, one built by analogy with a form of NaYF₄, in space group P1."]}, "run_times": {"this_property": ["Our DFT code, r²SCAN single point with electric field gradients (12 atoms, 245 k-points): 7 s on 4 vCPUs (Intel Xeon)."]}}